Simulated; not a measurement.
{"step": "CHCHCHCCHCHC* → CCHCHCCHCHC* + H*", "face": "Rh(211)", "about": "Part of a network of reactions for the thermal atomic layer deposition of Rh on itself. The slab was cut from the crystal at rev-vdW-DF2's lattice (a = 3.811 Å), and is 8.4 Å thick, with its lowest 50% of atoms held. It has (111) terraces three atoms wide, between (100) steps. In rev-vdW-DF2's tests of this slab with Cl, CO and an adatom, a finer k-mesh than the energies' moved an energy of adsorption by up to 0.02 eV (1.3%), a wider cell (where the site was the same) by 0.006 eV (0.4%), and more held layers by 0.03 eV (1.7%), where the percentages are of those energies' mean size. The clean slab has no moment in rev-vdW-DF2, but r²SCAN+rVV10 has a magnetic state that is 2 meV an atom lower, which isn't used.", "method": "Plane-wave PAW DFT in our DFT code. rev-vdW-DF2 made the structures and vibrations, from starts that learned potentials proposed, and r²SCAN+rVV10, optB88-vdW and RPBE are single points on those structures. optB88-vdW is close kin to rev-vdW-DF2, so their agreement shows little, and RPBE has no dispersion, so it binds large fragments too weakly. A star marks what is adsorbed. Each fragment is alone in its cell on a clean face, where a film that grows is crowded and rough. Energies are electronic, with no zero-point energy unless they say so. The slab is Rh72, with its lowest 36 atoms held, in a cell of 1.07 nm² by 25 Å, with a dipole correction. Its k-mesh is 2×2 shifted for structures and 3×3 for energies, which are extrapolated from a Gaussian smearing of 0.2 eV. Each energy had a search for lower electronic states. rev-vdW-DF2's also tested for a magnet, and the other methods have spin only where it found one. Wavenumbers are with the slab held still, so by the reduced mass the stretch of a bond to one of its atoms is too low, by up to about half where that atom is much the lighter. Reactants and products are each at their lowest found, and apart, from runs that aren't among those timed here. Atoms count as bonded within 1.22 times the sum of their covalent radii plus 0.1 Å, and hollows of different stacking aren't told apart.", "search": "The learned potential PET-MAD began 18 scans and 40 guesses with the bonds half made, and refined the lowest, which it also tried at 24 other places. Another learned potential climbed from 32 copies of the lowest tops. DFT tried 1 of the lowest paths, and a lower one may exist. Moves between sites and conformers are taken to be faster than the step. One calculator jumped between all these structures, which is the likely cause of any warning on its trajectory's energy.", "known_errors": ["Against 15 barriers of small molecules on Ru, Rh, Ir and NiAl, derived from measurements (three are those of functionals that match molecular beams, one of them RPBE), the mean absolute error was 0.41 eV (46% of the mean size) in rev-vdW-DF2, 0.50 (55%) in r²SCAN+rVV10, 0.35 (39%) in optB88-vdW and 0.16 (18%) in RPBE. On average rev-vdW-DF2 put the 7 from the gas 0.56 eV (77%) too low, the 5 splittings on the surface 0.29 eV (31%) too low and the 3 recombinations 0.28 eV (22%) too high. In rev-vdW-DF2, 29 differences between them of over 0.2 eV (0.87 on average) were 58% off, and 86% had the right sign. So rev-vdW-DF2 missed our pass mark (0.2 eV and 25%, with differences under 50% off and 85% right in sign). RPBE met it. Trends between faces are barely tested. No measured case had a halogen, a precursor or a large ligand, or was on Mo or a silicide.", "A random 162 steps were searched again on PET-MAD alone, about three times as hard and from another seed. In rev-vdW-DF2 its top was over 0.1 eV lower (about 14% of a typical barrier) in 24, and that much higher in 11. Only 10 of the lower ones were converged saddles that lead to the products, and those were at most 0.5 eV lower.", "As a test of the program alone, VASP made r²SCAN+rVV10 single points on the same structures for 1099 steps of smaller fragments without spin. Its barriers differed from our DFT code's by a mean 0.004 eV (0.6% of their mean size), and by at most 0.03."], "outcome": "The top is a saddle that was converged on DFT's forces, with a negative curvature along its mode. DFT relaxations from its two sides gave the structures before and after it. Those could stop at 0.05 eV/Å, so either may be a shelf and no true minimum.", "top_above_the_reactants_eV": {"rev-vdW-DF2": 0.12, "r²SCAN+rVV10": 0.12, "optB88-vdW": 0.14, "RPBE": 0.12, "range": "0.02 eV, 16% of their mean size (0.02 eV without RPBE)"}, "reaction_energy_eV": {"rev-vdW-DF2": -0.55, "r²SCAN+rVV10": -0.58, "optB88-vdW": -0.55, "RPBE": -0.56, "range": "0.03 eV, 5% of their mean size (0.03 eV without RPBE)", "signs": "agree"}, "rates": {"about": "By transition-state theory, at kT/h over the highest in free energy of the top and the two sides, with no tunnelling, diffusion or count of equivalent paths. Where two fragments meet, a constant is per site, and is to be multiplied by both coverages. The adsorbate's atoms vibrate harmonically on a rigid slab, with imaginary modes and those under 50 cm⁻¹ raised to that, which understates the entropy of what is loosely bound.", "°C": [200, 300, 400], "forward": {"rev-vdW-DF2_zero_point_change_to_the_top_eV": -0.1, "rev-vdW-DF2_prefactor_over_the_top_at_300_°C_per_s": "9.4e+12", "log10_rate_constant_per_s": {"rev-vdW-DF2": [12.7, 12.8, 12.9], "r²SCAN+rVV10": [12.6, 12.8, 12.9], "optB88-vdW": [12.5, 12.6, 12.7], "RPBE": [12.7, 12.8, 12.9], "range": [0.2, 0.2, 0.2], "range_without_RPBE": [0.2, 0.2, 0.2]}}, "backward": {"rev-vdW-DF2_zero_point_change_to_the_top_eV": -0.01, "rev-vdW-DF2_prefactor_over_the_top_at_300_°C_per_s": "7.5e+12", "log10_rate_constant_per_s": {"rev-vdW-DF2": [5.9, 7.2, 8.0], "r²SCAN+rVV10": [5.5, 6.8, 7.8], "optB88-vdW": [5.6, 6.9, 7.8], "RPBE": [5.7, 7.0, 7.9], "range": [0.4, 0.4, 0.2], "range_without_RPBE": [0.4, 0.4, 0.2]}}}, "in_rev-vdW-DF2": {"apart": {"CHCHCHCCHCHC*": "C to 3 Rh (×2); C to 1 Rh (×4); C to 2 Rh; H to 1 Rh", "CCHCHCCHCHC*": "C to 3 Rh (×2); C to 1 Rh (×4); C to 2 Rh", "H*": "H to 2 Rh"}, "along_the_path": {"before": {"eV_against_the_top_on_the_structures_mesh": -0.11, "parting_C11–H12_Å": 1.18, "bonded": "C to 3 Rh (×2); C to 1 Rh (×4); C to 2 Rh; H to 1 Rh"}, "top": {"eV_against_the_top_on_the_structures_mesh": 0.0, "parting_C11–H12_Å": 1.5, "bonded": "C to 3 Rh (×2); C to 1 Rh (×3); C to 2 Rh (×2); H to 1 Rh"}, "after": {"eV_against_the_top_on_the_structures_mesh": -0.63, "parting_C11–H12_Å": 3.27, "bonded": "C to 3 Rh (×2); C to 1 Rh (×3); C to 2 Rh (×2); H to 3 Rh"}}, "at_the_top": {"bonds_to_the_slab_Å": {"C1–Rh(s)": [1.99, 1.99, 2.0], "C2–Rh(s)": [2.29], "C4–Rh(s)": [2.39], "C6–Rh(s)": [2.05, 2.05], "C7–Rh(s)": [2.48, 2.49], "C9–Rh(s)": [2.28], "C11–Rh(s)": [2.02, 2.02, 2.07], "H12–Rh(s)": [1.64]}, "own_bonds_Å": {"C1–C2": 1.45, "C2–C4": 1.44, "C4–C6": 1.46, "C6–C7": 1.45, "C7–C9": 1.44, "C9–C11": 1.46}, "bader_charge_e": -0.89, "bader_charges_e": {"C1": -0.33, "C2": -0.06, "C4": -0.08, "C6": -0.17, "C7": -0.08, "C9": -0.06, "C11": -0.31}, "work_function_eV": {"clean": 5.15, "with_it": 4.46}, "d_band_centre_of_the_bonded_atoms_when_clean_eV": -1.79, "largest_move_of_a_slab_atom_Å": 0.2, "wavenumbers_cm-1": "701i 166 260 265 314 340 359 369 387 425 439 476 491 522 594 661 700 749 767 854 855 964 991 1090 1097 1163 1188 1305 1318 1345 1369 1872 3000 3003 3015 3021", "structure_Å": "C1 0.00 0.00 0.21; C2 -0.58 -0.90 1.19; H3 -1.25 -0.47 1.94; C4 -0.02 -2.19 1.48; H5 -0.24 -2.59 2.47; C6 1.11 -2.80 0.78; C7 1.89 -3.80 1.49; H8 1.52 -4.10 2.48; C9 3.26 -4.16 1.22; H10 3.76 -4.74 2.01; C11 4.11 -3.41 0.30; H12 5.45 -3.64 0.94; Rh(s) -0.67 -0.78 -1.49; Rh(s) -0.33 1.81 -0.59; Rh(s) 1.82 0.11 -0.60; Rh(s) -1.97 -2.37 0.11; Rh(s) 1.45 -2.46 -1.21; Rh(s) -0.05 -4.31 0.02; Rh(s) 2.20 -5.83 0.10; Rh(s) 3.53 -4.20 -1.47; Rh(s) 5.99 -3.35 -0.57; Rh(s) 3.90 -1.61 -0.59"}}, "run_times": ["a search for a fragment's poses with the learned potential PET-MAD (84 atoms): 955 s on 16 vCPUs (AMD EPYC).", "a search for a step's saddles with the learned potential PET-MAD (84 atoms): 674 s on 16 vCPUs (Intel Xeon).", "rev-vdW-DF2 search for a saddle and its ends in our DFT code, with the learned potential PET-MAD choosing the steps (84 atoms): 1,093 s on 16 vCPUs (Intel Xeon).", "rev-vdW-DF2 relaxation of a slab in our DFT code (72 atoms): 34 s on 16 vCPUs (AMD EPYC).", "rev-vdW-DF2 single point on a slab in our DFT code, with a search for lower electronic states, 3 runs (72 to 84 atoms): 25 to 363 s each on 16 vCPUs (AMD EPYC).", "r²SCAN+rVV10 single point on a slab in our DFT code, with a search for lower electronic states, 2 runs (72 to 84 atoms): 122 to 977 s each on 16 vCPUs (AMD EPYC, Intel Xeon).", "optB88-vdW single point on a slab in our DFT code, with a search for lower electronic states, 2 runs (72 to 84 atoms): 38 to 67 s each on 16 vCPUs (AMD EPYC, Intel Xeon).", "RPBE single point on a slab in our DFT code, with a search for lower electronic states, 2 runs (72 to 84 atoms): 29 to 69 s each on 16 vCPUs (AMD EPYC, Intel Xeon).", "searches for saddles and their ends with a learned potential, and not DFT (84 atoms): 20 s on one shared H100.", "rev-vdW-DF2 force constants of an adsorbate by finite differences in our DFT code, 2 runs (84 atoms): 558 to 788 s each on 16 vCPUs (AMD EPYC)."]}